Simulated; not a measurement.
{"property": "XPS core-level shifts at a defect", "host": "Hf₀.₅Zr₀.₅O₂ in hafnia's polar orthorhombic form, with Hf and Zr in alternate (001) planes", "formula": "HfZrO4", "space_group": "Pc", "defect": "N on a site of O next to Sc on a site of Hf", "symbol": "N_O–Sc_Hf(+2)", "charge": 2, "series": ["Core-level shifts of N in Hf₀.₅Zr₀.₅O₂ in hafnia's polar orthorhombic form, with Hf and Zr in alternate (001) planes", "Core-level shifts of Sc in Hf₀.₅Zr₀.₅O₂ in hafnia's polar orthorhombic form, with Hf and Zr in alternate (001) planes", "Core-level shifts of the host's atoms around a guest on a site of O next to Sc on a site of Hf in Hf₀.₅Zr₀.₅O₂ in hafnia's polar orthorhombic form, with Hf and Zr in alternate (001) planes"], "method": "Every value is calculated by DFT, and not measured, in the plane-wave PAW program VASP 6.6.1. The cell has 144 sites, on a lattice from r²SCAN in our DFT code, with one mean-value k-point, a cutoff of 410 eV and the PAW files Hf_sv_GW, N, O, Sc_sv and Zr_sv. The start is the lowest state of this charge in an earlier search of many sites, shapes and spins, in r²SCAN and HSE06. Its relaxation is in the meta-GGA r²SCAN, as a closed shell. That state's bonds, charges and core levels are used to choose at most three atoms, within 5.5 Å of the defect. On that structure, r²SCAN, the screened hybrid HSE06 and the GGA PBEsol give each one's binding energy as the difference of two total energies (ΔSCF), without and with a whole core hole. Its electron leaves the cell, the valence electrons relax, and the atoms and the other core electrons are held. The hole has no spin, and there is no spin–orbit coupling. Such an energy holds a constant of the PAW file, so only its shift is given, from a reference in the same supercell. Our own code aligns each cell with the perfect one by its far atoms' core levels, and takes out the potential of a charged defect's images, as Kumagai and Oba's point charges (Phys. Rev. B 89, 195205) in the crystal's calculated static permittivity. Bader charges are from critic2, with the smooth valence density summed in the whole density's basins, so they can differ from all-electron ones. The warm-ups start from neutral atoms' density, which in a charged cell draws a harmless warning from VASP's mixer (BRMIX).", "definitions": "A positive shift is to a higher binding energy. It's that between two peaks of one sample, with one Fermi level, in the limit of few defects. A defect that moves the Fermi level also moves all the peaks together, which isn't counted. A charged defect's own potential is counted, with no screening by free carriers or by a nearby defect of the other sign. The initial-state part is from the Kohn–Sham core level in the ground state, and the screening part is the rest, which is negative where the electrons screen the hole better than at the reference. The final state is the one that an SCF with a closed shell reached, and there are no satellites, widths or intensities. Few atoms lie beside a dilute defect, so a shift doesn't show that its peak could be seen. A small v is a vacancy.", "lab_check": "This method missed its lab check, whose mark was a mean miss of 25%. On 36 shifts of a host's atom with one or two known bonds changed, r²SCAN's mean miss was 0.63 eV, or 56% of the measured shifts' mean size (59% in HSE06 and 52% in PBEsol). Of the 34 that were measured at 0.3 eV or more, it gave 33 the right sign and 1 almost no shift, but it gave the smaller shift of Si–H in silicon the wrong sign. All are lines of O, C, Si, Ge or As, so no metal's line was checked, and none was measured at a lone defect in a bulk crystal. They are of the same bond at a surface, at an interface or in a film, where its strain, screening and charge differ. Our shift was too large in 13 of the 14 where our defect was charged (mostly O–H), and too small in 15 of the 22 where it was neutral. On 6 shifts between two forms of a guest, mostly in heavily doped or implanted samples, r²SCAN's mean miss was 2.55 eV (89%), with every sign right. Most of that miss is from two shifts in SiO₂ between forms of opposite charge, which it made about 2.5 times too large.", "known_error": "In our tests in r²SCAN, a cell about twice as large moved 35 shifts at 16 charged defects by a mean 0.02 eV (1.5% of their mean size) and at most 0.08, and 12 shifts at 6 neutral ones by a mean 0.04 eV (6%) and at most 0.15, at a deep defect in silicon. A cutoff of 600 eV with harder PAW files for the light elements moved 20 shifts by a mean 0.01 eV (0.7%). Like atoms' core levels in the perfect cells differ by up to 0.04 eV, and mostly by under 0.01, so a shift of under 0.1 eV means little. Searching 61 defects again, with three times the random moves, found a lower state at 7 of their 183 stable charges (4%).", "lines": [{"line": "N 1s", "atom": "N1", "which": "the defect's own N", "neighbours_in_r²SCAN": "2 O at 1.47 Å, 1 Sc at 2.09 Å and 1 Hf at 2.26 Å", "Bader_charge_in_r²SCAN_e": -0.26, "against": "the line of N_O(-1) in the same crystal", "shift_eV": {"r²SCAN": 5.74, "HSE06": 5.82, "PBEsol": 5.48}, "agreement_between_methods": "The three methods agree on the sign. They span 0.34 eV, or 6% of their mean size.", "parts_in_r²SCAN_eV": {"initial_state": 5.12, "screening": 0.62}, "alignment_and_images_included_in_r²SCAN_eV": 0.35, "reference_sites_in_r²SCAN": [{"neighbours": "2 Hf at 2.09 to 2.18 Å, 2 Zr at 2.10 to 2.17 Å and 4 O at 2.57 to 2.69 Å", "Bader_charge_e": -1.66}]}, {"line": "Sc 2p", "atom": "Sc2", "which": "the defect's own Sc", "neighbours_in_r²SCAN": "6 O at 2.01 to 2.25 Å and 1 N at 2.09 Å", "Bader_charge_in_r²SCAN_e": 2.02, "against": "the line of Sc_Hf(-1) in the same crystal", "shift_eV": {"r²SCAN": -0.34, "HSE06": -0.35, "PBEsol": -0.33}, "agreement_between_methods": "The three methods agree on the sign. They span 0.02 eV, or 6% of their mean size.", "parts_in_r²SCAN_eV": {"initial_state": -0.31, "screening": -0.03}, "alignment_and_images_included_in_r²SCAN_eV": 0.42, "reference_sites_in_r²SCAN": [{"neighbours": "7 O at 2.07 to 2.33 Å", "Bader_charge_e": 2.12}]}, {"line": "O 1s", "atom": "O4", "which": "the O whose bonds the defect changes most, or one of several such, which is on or near a site of its own, 1.5 Å from the nearest part of the defect", "neighbours_in_r²SCAN": "1 N at 1.47 Å, 1 Sc at 2.12 Å, 1 Zr at 2.31 Å and 1 Hf at 2.64 Å", "Bader_charge_in_r²SCAN_e": -0.91, "against": "the line of O on the same kind of site in the perfect crystal", "shift_eV": {"r²SCAN": 2.23, "HSE06": 2.28, "PBEsol": 2.17}, "shift_from_the_mean_line_of_all_its_sites_eV": {"r²SCAN": 2.01, "HSE06": 2.04, "PBEsol": 1.95}, "agreement_between_methods": "The three methods agree on the sign. They span 0.11 eV, or 5% of their mean size.", "parts_in_r²SCAN_eV": {"initial_state": 2.22, "screening": 0.01}, "alignment_and_images_included_in_r²SCAN_eV": 0.22, "reference_sites_in_r²SCAN": [{"share": 0.25, "neighbours": "2 Hf at 2.12 to 2.24 Å and 2 Zr at 2.15 to 2.26 Å", "Bader_charge_e": -1.34, "shift_from_the_mean_eV": 0.21}, {"share": 0.25, "neighbours": "2 Hf at 2.13 to 2.25 Å and 2 Zr at 2.13 to 2.26 Å", "Bader_charge_e": -1.34, "shift_from_the_mean_eV": 0.23}, {"is_this_atom's": true, "share": 0.25, "neighbours": "2 Hf at 2.04 to 2.13 Å and 1 Zr at 2.17 Å", "Bader_charge_e": -1.32, "shift_from_the_mean_eV": -0.22}, {"share": 0.25, "neighbours": "2 Zr at 2.04 to 2.16 Å and 1 Hf at 2.13 Å", "Bader_charge_e": -1.32, "shift_from_the_mean_eV": -0.22}]}], "structure_in_r²SCAN": {"shape": "One N lies between the sites, with 2 O at 1.47 Å, 1 Sc at 2.09 Å and 1 Hf at 2.26 Å. One Sc lies 0.39 Å from a 7-fold site of Hf, with 6 O at 2.01 to 2.25 Å and 1 N at 2.09 Å. A 3-fold site of O is empty, 1.21 Å from the N and 2.42 Å from the Sc. Those two atoms are 2.09 Å apart. The empty site of O is of kind 3 of 4, which has 2 Hf at 2.04 to 2.13 Å and 1 Zr at 2.17 Å in the perfect crystal.", "largest_force_eV_per_Å": 0.03, "triplet_above_the_closed_shell_at_this_structure_and_k_point_eV": 3.32, "nearest_and_most_shifted_atoms": {"columns": "atom, x, y and z (Å from the defect's middle), Bader charge (e), and initial-state shift (eV; Hf 4f, N 1s, O 1s, Sc 2p and Zr 3d) from its own site in the perfect crystal, or for one of the defect's own atoms from its reference", "rows": ["N1 0.087 -0.734 0.308 -0.26 +5.12", "Sc2 -0.969 1.061 0.197 +2.02 -0.31", "O3 -0.275 -0.462 1.702 -0.92 +2.19", "O4 -1.210 -0.981 -0.338 -0.91 +2.22", "O5 -2.301 1.745 1.544 -1.33 +0.16", "O6 0.287 2.020 -1.129 -1.36 +0.31", "O7 -2.490 1.752 -1.079 -1.33 +0.23", "O8 0.394 2.082 1.484 -1.34 +0.28", "Hf9 1.829 -2.178 0.278 +2.62 +0.21", "Zr10 1.510 0.805 -2.489 +2.64 +0.35", "O11 3.328 -0.950 -0.530 -1.33 +0.50", "O12 0.267 -2.999 -1.060 -1.34 +0.40", "O13 0.399 -3.089 1.531 -1.32 +0.26", "O14 -0.276 -0.270 -3.006 -1.32 +0.34", "O15 2.287 -1.005 1.983 -1.31 +0.27", "O16 2.823 1.634 -1.068 -1.34 +0.34", "Zr17 -1.218 -2.108 2.792 +2.68 +0.49", "Zr18 1.483 0.718 2.739 +2.68 +0.42", "O19 3.026 -3.403 1.482 -1.32 +0.47", "O20 3.038 1.688 -3.652 -1.33 +0.49"]}, "references": {"N_O(-1)": "One N lies on a 4-fold site of O, with 2 Hf at 2.09 to 2.18 Å, 2 Zr at 2.10 to 2.17 Å and 4 O at 2.57 to 2.69 Å. The site of O that holds N is of kind 1 of 4, which has 2 Hf at 2.12 to 2.24 Å and 2 Zr at 2.15 to 2.26 Å in the perfect crystal.", "Sc_Hf(-1)": "One Sc lies on a 7-fold site of Hf, with 7 O at 2.07 to 2.33 Å."}, "primitive_cell_Å": ["0.0000 5.0511 0.0000", "-0.0077 0.0000 5.0781", "5.2654 0.0000 -0.0080"], "supercell_matrix": [[-2, 1, -1], [1, -2, -1], [-1, -2, 1]], "nearest_image_Å": 12.5}, "run_times": ["r²SCAN relaxation in VASP, with core levels and a triplet's single point, 3 runs (144 atoms): 953 to 1,362 s each on 16 vCPUs (AMD EPYC, Intel Xeon).", "r²SCAN relaxation of the perfect cell in VASP, with core levels (144 atoms): 748 s on 16 vCPUs (AMD EPYC).", "r²SCAN single point in VASP, and its Bader charges in critic2, 4 runs (144 atoms): 243 to 511 s each on 16 vCPUs (AMD EPYC, Intel Xeon).", "r²SCAN single points without a core hole and with each, in VASP, from a semilocal warm-up, 4 runs (144 atoms): 450 to 1,163 s each on 16 vCPUs (AMD EPYC).", "HSE06 single point without a core hole, in VASP, from a semilocal warm-up, 4 runs (144 atoms): 1,276 to 1,847 s each on 16 vCPUs (AMD EPYC, Intel Xeon).", "HSE06 single point with a core hole, in VASP, from a semilocal warm-up, 9 runs (144 atoms): 953 to 1,641 s each on 16 vCPUs (AMD EPYC, Intel Xeon).", "PBEsol single points without a core hole and with each, in VASP, from a semilocal warm-up, 4 runs (144 atoms): 316 to 960 s each on 16 vCPUs (AMD EPYC).", "PBEsol single point without a core hole, in VASP, from a semilocal warm-up (144 atoms): 122 s on 16 vCPUs (AMD EPYC)."]}